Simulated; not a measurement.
{"material": "amorphous Al₀.₈Sc₀.₂O₁.₅ on Si", "family": "amorphous insulators on silicon, germanium and other cubic channels", "design": {"channel": "Si", "host": "Al", "guest": "Sc", "share": 0.2, "nitrogen": 0}, "what": "one cell of amorphous Al₀.₈Sc₀.₂O₁.₅", "formula": "Al40Sc10O75", "method": "Quenched from the melt with the learned potential PET-MAD, which also gave the vibrations, and relaxed with its cell in r²SCAN (our DFT code). The gap with vibrations is from one snapshot, so its difference from the gap at rest is noisy. A gap is at Γ. It passes over one filled level for every 20 anions, and up to as many empty ones that are spread over fewer than ten atoms. Our DFT code is version 0.2.0, and VASP is version 6.6.1, in our patched build r10. PET-MAD gives forces in two ways, as the gradient of its energy and by a quicker direct prediction, which needn't agree with it. This cell was quenched with the gradient, and the glasses in the method's own check against measurements with the direct forces. The optical permittivity is from r²SCAN in VASP.", "check_against_measurements": {"summary": "This method failed its check, against internal photoemission from one group on 12 channels and photoemission from seven groups on silicon. Between channels, a change in the insulator's conduction edge over the channel's valence edge was 0.68 eV off (root mean square), where 0.5 was allowed and predicting no change gives 0.70. A change of insulator was 0.69 eV off for electrons, against 0.64, and 0.87 for holes, against 0.92. Without silica, both were about twice as far off as predicting no change. Against internal photoemission, the conduction edges of insulators other than silica lay 0.5 eV too low on silicon, on average, and 0.5 eV too high on germanium. Barriers for holes were 0.7 eV too high on average, and Al₂O₃'s and HfO₂'s on silicon 0.9 to 2.3 eV too high. Nine of the alloy channels weren't compared, SiGe among them. The channel's gap, which the barrier for electrons subtracts, is unchecked, as are the density, the permittivity and the bonds.", "properties": {}}, "caveats": ["By our own rule, a cell is partly crystallised if its cations' strongest Bragg peak is over half a perfect crystal's. Glassy ones have 0.15 to 0.4 of it, and some lie between.", "The hybrid's gaps of these glasses can miss those of real films by about 2 eV either way. Silica's is 9.9 eV against a measured 8.9 (Afanas'ev and Stesmans, 2000)."], "quench_ps": 13.8, "partly_crystallised": false, "density_g_cm3": 3.052, "optical_permittivity_zz": 2.931, "gap_ev": {"r2scan": 4.641, "hse06": 5.749, "dielectric_dependent_pbe0": 7.392, "dielectric_dependent_pbe0_with_vibrations": 6.908}, "cations": {"Al": {"anions_around": 4.325, "median_bond_angstrom": 1.784}, "Sc": {"anions_around": 6.1, "median_bond_angstrom": 2.136}}, "largest_force_left_ev_angstrom": 0.017, "structure_from_learned_potential": {"lattice_angstrom": [[11.417, 0.0, 0.0], [0.0, 11.417, 0.0], [0.0, 0.0, 11.417]], "sites_fractional": [["O", 0.6616, 0.0552, 0.0331], ["O", 0.9748, 0.0596, 0.307], ["O", 0.4484, 0.9834, 0.6331], ["O", 0.7839, 0.9347, 0.3794], ["Al", 0.602, 0.0259, 0.6797], ["Sc", 0.0216, 0.6766, 0.2951], ["Al", 0.5118, 0.8248, 0.3024], ["Al", 0.7037, 0.4712, 0.0207], ["O", 0.4477, 0.7115, 0.1905], ["O", 0.0544, 0.7704, 0.1362], ["Al", 0.5861, 0.4061, 0.7708], ["Sc", 0.7139, 0.2047, 0.9323], ["Sc", 0.7007, 0.5973, 0.2876], ["O", 0.7732, 0.3705, 0.5705], ["O", 0.9457, 0.5684, 0.5557], ["O", 0.8134, 0.536, 0.9426], ["O", 0.4472, 0.7338, 0.5976], ["Al", 0.3021, 0.7481, 0.2501], ["Al", 0.1499, 0.812, 0.4762], ["Al", 0.1583, 0.2849, 0.9448], ["O", 0.1907, 0.6826, 0.5588], ["Al", 0.4567, 0.369, 0.9522], ["Al", 0.9862, 0.1536, 0.5652], ["Al", 0.2255, 0.4952, 0.2961], ["O", 0.5658, 0.4835, 0.6429], ["Al", 0.6759, 0.4037, 0.4565], ["Al", 0.4136, 0.9005, 0.0791], ["Al", 0.3316, 0.6353, 0.6063], ["O", 0.2559, 0.9128, 0.5247], ["O", 0.7456, 0.4123, 0.3179], ["O", 0.541, 0.3247, 0.447], ["O", 0.7705, 0.5896, 0.6919], ["O", 0.9562, 0.3104, 0.2414], ["Al", 0.0182, 0.1126, 0.0169], ["O", 0.1917, 0.37, 0.2126], ["Sc", 0.7985, 0.6981, 0.8287], ["O", 0.0606, 0.9793, 0.0756], ["O", 0.4261, 0.4432, 0.09], ["Al", 0.3431, 0.3421, 0.1739], ["Sc", 0.6134, 0.645, 0.6236], ["O", 0.981, 0.9521, 0.8585], ["O", 0.3579, 0.7969, 0.8373], ["O", 0.1135, 0.5441, 0.3834], ["Al", 0.4584, 0.458, 0.4324], ["Al", 0.8882, 0.7173, 0.5664], ["Al", 0.6965, 0.8736, 0.4918], ["Al", 0.0475, 0.3808, 0.1377], ["O", 0.2274, 0.0385, 0.7357], ["Al", 0.0986, 0.5549, 0.534], ["O", 0.4019, 0.1042, 0.4245], ["O", 0.1422, 0.4294, 0.6046], ["O", 0.7033, 0.3048, 0.7789], ["O", 0.2187, 0.0404, 0.2557], ["O", 0.5568, 0.9969, 0.8239], ["O", 0.4381, 0.3613, 0.7998], ["O", 0.9578, 0.6904, 0.9247], ["O", 0.9984, 0.7728, 0.4666], ["O", 0.3589, 0.238, 0.5997], ["Al", 0.0803, 0.0415, 0.7825], ["O", 0.1621, 0.8083, 0.3185], ["Al", 0.4849, 0.1994, 0.5193], ["Al", 0.4118, 0.1609, 0.0332], ["Al", 0.2974, 0.6503, 0.8729], ["O", 0.6333, 0.5624, 0.1276], ["O", 0.0262, 0.5398, 0.1549], ["O", 0.5896, 0.4546, 0.9202], ["O", 0.353, 0.5046, 0.5287], ["Al", 0.8388, 0.0791, 0.371], ["O", 0.8858, 0.797, 0.6979], ["O", 0.0482, 0.4029, 0.9806], ["O", 0.5927, 0.5418, 0.4236], ["O", 0.3976, 0.1941, 0.1881], ["O", 0.429, 0.6299, 0.9593], ["O", 0.7639, 0.1517, 0.2524], ["Al", 0.8605, 0.475, 0.6513], ["O", 0.4615, 0.9546, 0.219], ["O", 0.7757, 0.0963, 0.7637], ["O", 0.8413, 0.15, 0.5069], ["Al", 0.1453, 0.9102, 0.1845], ["Al", 0.0629, 0.3652, 0.7192], ["O", 0.3747, 0.0214, 0.9868], ["O", 0.0984, 0.2213, 0.0931], ["Al", 0.5001, 0.7439, 0.8842], ["O", 0.6499, 0.7709, 0.2687], ["O", 0.2358, 0.6167, 0.2006], ["O", 0.868, 0.1367, 0.0238], ["O", 0.8524, 0.6907, 0.2754], ["Sc", 0.9469, 0.8514, 0.9995], ["Al", 0.7633, 0.2198, 0.6527], ["Al", 0.7834, 0.0588, 0.1253], ["O", 0.6139, 0.7132, 0.7931], ["Al", 0.9672, 0.529, 0.9196], ["Al", 0.4806, 0.5897, 0.1004], ["Al", 0.1241, 0.6399, 0.0867], ["Al", 0.8037, 0.3049, 0.2208], ["O", 0.3698, 0.4359, 0.3085], ["O", 0.1166, 0.1628, 0.4808], ["O", 0.8271, 0.9113, 0.1394], ["Sc", 0.0916, 0.1719, 0.2869], ["Al", 0.7894, 0.8311, 0.2624], ["O", 0.5331, 0.2335, 0.977], ["O", 0.7423, 0.7269, 0.5053], ["Al", 0.8574, 0.9508, 0.7431], ["O", 0.9903, 0.029, 0.656], ["O", 0.7133, 0.9331, 0.6299], ["O", 0.9642, 0.4722, 0.7713], ["O", 0.612, 0.1615, 0.602], ["O", 0.3796, 0.7857, 0.3792], ["Al", 0.37, 0.0691, 0.2797], ["Sc", 0.3124, 0.3918, 0.6821], ["O", 0.7484, 0.3343, 0.0772], ["O", 0.9571, 0.2691, 0.6639], ["O", 0.1762, 0.6154, 0.9502], ["Al", 0.6449, 0.9389, 0.9369], ["O", 0.7761, 0.8709, 0.8924], ["O", 0.0832, 0.1576, 0.8846], ["Al", 0.4142, 0.8683, 0.5206], ["Sc", 0.2626, 0.0904, 0.5592], ["Sc", 0.3747, 0.969, 0.8008], ["O", 0.277, 0.8432, 0.1247], ["O", 0.5373, 0.8418, 0.9989], ["O", 0.5529, 0.8915, 0.4431], ["O", 0.3113, 0.2822, 0.002], ["O", 0.3104, 0.5735, 0.7438], ["O", 0.1884, 0.3364, 0.8008]]}, "structure_after_r2scan": {"lattice_angstrom": [[11.49, 0.145, -0.06], [0.145, 11.271, -0.048], [-0.06, -0.048, 11.466]], "sites_fractional": [["O", 0.6653, 0.054, 0.0301], ["O", 0.9789, 0.0549, 0.3119], ["O", 0.4415, 0.9813, 0.6332], ["O", 0.7816, 0.9329, 0.3789], ["Al", 0.5908, 0.0173, 0.675], ["Sc", 0.022, 0.6778, 0.2926], ["Al", 0.5105, 0.8262, 0.3029], ["Al", 0.7039, 0.4723, 0.0226], ["O", 0.4464, 0.7193, 0.1828], ["O", 0.0542, 0.7722, 0.1369], ["Al", 0.5813, 0.4082, 0.7739], ["Sc", 0.7129, 0.2041, 0.9307], ["Sc", 0.7027, 0.596, 0.2933], ["O", 0.7614, 0.3631, 0.5714], ["O", 0.9451, 0.5619, 0.5561], ["O", 0.8114, 0.5366, 0.9456], ["O", 0.4459, 0.7329, 0.5966], ["Al", 0.3009, 0.7507, 0.2495], ["Al", 0.1468, 0.8147, 0.4755], ["Al", 0.1612, 0.2841, 0.945], ["O", 0.1899, 0.6862, 0.5594], ["Al", 0.4573, 0.3684, 0.9556], ["Al", 0.9833, 0.1665, 0.5652], ["Al", 0.2287, 0.4962, 0.3014], ["O", 0.5495, 0.4871, 0.6498], ["Al", 0.6749, 0.3954, 0.451], ["Al", 0.4148, 0.8915, 0.0808], ["Al", 0.3311, 0.6368, 0.6069], ["O", 0.2533, 0.9149, 0.5215], ["O", 0.7464, 0.4084, 0.3174], ["O", 0.5396, 0.3211, 0.4459], ["O", 0.7686, 0.5756, 0.6908], ["O", 0.9583, 0.3113, 0.2396], ["Al", 0.0192, 0.117, 0.0173], ["O", 0.1944, 0.3707, 0.2162], ["Sc", 0.8005, 0.6924, 0.8226], ["O", 0.0587, 0.9811, 0.0747], ["O", 0.4257, 0.4455, 0.0911], ["Al", 0.3443, 0.3439, 0.1736], ["Sc", 0.6142, 0.6401, 0.6222], ["O", 0.9851, 0.9471, 0.8523], ["O", 0.361, 0.7996, 0.8381], ["O", 0.1133, 0.5443, 0.3843], ["Al", 0.4588, 0.459, 0.4336], ["Al", 0.8887, 0.7132, 0.5621], ["Al", 0.6951, 0.8714, 0.4895], ["Al", 0.0521, 0.3805, 0.1388], ["O", 0.2264, 0.0407, 0.7363], ["Al", 0.0982, 0.559, 0.534], ["O", 0.3969, 0.1028, 0.4244], ["O", 0.1499, 0.4389, 0.6109], ["O", 0.6957, 0.3015, 0.7777], ["O", 0.2173, 0.044, 0.2562], ["O", 0.5564, 0.9976, 0.8216], ["O", 0.4376, 0.3591, 0.8049], ["O", 0.9577, 0.6887, 0.9273], ["O", 0.9977, 0.7704, 0.4657], ["O", 0.3578, 0.2388, 0.5991], ["Al", 0.0796, 0.0421, 0.7813], ["O", 0.1607, 0.8118, 0.3193], ["Al", 0.4799, 0.1979, 0.5163], ["Al", 0.4155, 0.1584, 0.0366], ["Al", 0.3014, 0.6537, 0.8738], ["O", 0.6336, 0.5617, 0.1321], ["O", 0.0297, 0.5417, 0.1541], ["O", 0.59, 0.4524, 0.9238], ["O", 0.3497, 0.5061, 0.5246], ["Al", 0.8421, 0.0752, 0.3719], ["O", 0.8845, 0.793, 0.6942], ["O", 0.0522, 0.405, 0.9818], ["O", 0.5935, 0.5386, 0.4274], ["O", 0.3999, 0.1941, 0.1899], ["O", 0.4348, 0.6299, 0.9568], ["O", 0.7698, 0.15, 0.2507], ["Al", 0.8656, 0.4581, 0.6493], ["O", 0.4605, 0.9549, 0.2186], ["O", 0.781, 0.0973, 0.7624], ["O", 0.8398, 0.1504, 0.5068], ["Al", 0.1429, 0.9139, 0.1857], ["Al", 0.0709, 0.3773, 0.7223], ["O", 0.3783, 0.018, 0.989], ["O", 0.101, 0.2231, 0.0928], ["Al", 0.5041, 0.7425, 0.8814], ["O", 0.6484, 0.7703, 0.27], ["O", 0.2365, 0.6173, 0.2047], ["O", 0.8688, 0.1342, 0.0225], ["O", 0.852, 0.687, 0.2751], ["Sc", 0.9487, 0.8522, 0.9973], ["Al", 0.7468, 0.213, 0.6506], ["Al", 0.786, 0.0571, 0.1226], ["O", 0.6176, 0.7144, 0.7907], ["Al", 0.9638, 0.5276, 0.9242], ["Al", 0.4828, 0.591, 0.0993], ["Al", 0.1273, 0.6403, 0.0874], ["Al", 0.8072, 0.303, 0.2182], ["O", 0.3737, 0.4371, 0.3079], ["O", 0.1134, 0.1716, 0.4814], ["O", 0.8273, 0.9073, 0.1391], ["Sc", 0.0901, 0.1733, 0.2935], ["Al", 0.7864, 0.8289, 0.26], ["O", 0.5339, 0.2313, 0.9812], ["O", 0.7433, 0.722, 0.5016], ["Al", 0.8555, 0.948, 0.7469], ["O", 0.9937, 0.0411, 0.6542], ["O", 0.7086, 0.9297, 0.6288], ["O", 0.9665, 0.4795, 0.7759], ["O", 0.6046, 0.1544, 0.6008], ["O", 0.381, 0.7839, 0.3773], ["Al", 0.3674, 0.0705, 0.2789], ["Sc", 0.3165, 0.3945, 0.6837], ["O", 0.7506, 0.3335, 0.0765], ["O", 0.9604, 0.2974, 0.6508], ["O", 0.1854, 0.622, 0.9544], ["Al", 0.6452, 0.9372, 0.9339], ["O", 0.7786, 0.8726, 0.8867], ["O", 0.0814, 0.1589, 0.8848], ["Al", 0.4111, 0.8669, 0.5186], ["Sc", 0.2586, 0.0926, 0.5612], ["Sc", 0.3734, 0.9728, 0.8041], ["O", 0.2741, 0.8467, 0.1254], ["O", 0.5421, 0.8399, 0.9971], ["O", 0.5505, 0.8911, 0.4445], ["O", 0.3126, 0.2819, 0.0047], ["O", 0.3123, 0.5771, 0.7442], ["O", 0.193, 0.3347, 0.8022]]}, "run_times": ["r²SCAN and HSE06 on the channel's crystal in our DFT code (8 atoms): 26 s on 16 vCPUs (Intel Xeon).", "melt and quench of the insulator on the channel with PET-MAD, 10 runs (239 atoms): 717 to 1,702 s each on 16 vCPUs (AMD EPYC, Intel Xeon).", "r²SCAN relaxation of the stack in our DFT code, 10 runs (239 atoms): 84 to 272 s each on 16 vCPUs (AMD EPYC, Intel Xeon).", "melt, quench and vibrations of the glass with PET-MAD, on its energy's gradient, 6 runs (125 atoms): 2,497 to 2,616 s each on 4 vCPUs (Intel Xeon).", "r²SCAN relaxation of the glass in our DFT code, 6 runs (125 atoms): 159 to 371 s each on 16 vCPUs (Intel Xeon).", "levels of the glass in our DFT code, once with HSE06 and twice with dielectric-dependent PBE0, 6 runs (125 atoms): 276 to 1,041 s each on 16 vCPUs (Intel Xeon)."]}